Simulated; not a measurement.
{"formula": "NaAl(CO3)(OH)2", "space_group": "Imma", "property": "Pockels effect", "method": {"name": "the symmetry of the structure as r²SCAN relaxed it, within 0.03 Å", "program": "dft", "known_error": "It is exact for that structure, but the relaxation can lose a weak distortion, and can't find one that the starting structure's symmetry forbids."}, "notes": ["The remaining notes are on the crystal's structure and ground state.", "The gap in r²SCAN is typically 20 to 30% too narrow, by our tests."], "values": {"largest_r_pm_per_V": 0.0, "largest_n3r_pm_per_V": 0.0, "largest_n3r_over_the_permittivity_along_the_field_pm_per_V": 0.0}, "structure": {"cell": {"a": 5.577, "b": 6.731, "c": 10.38}, "sites": [["Na", "4a", 0, 0, 0], ["Al", "4c", 0.25, 0.25, 0.25], ["H", "8h", 0, 0.0502, 0.72], ["C", "4e", 0, 0.25, 0.4983], ["O", "4e", 0, 0.25, 0.6192], ["O", "8h", 0, 0.0677, 0.2246], ["O", "8i", 0.2018, 0.25, 0.4352]], "relaxed_in": "r²SCAN", "starting_structure": "a calculated one from the Materials Project"}, "ground_state": {"method": "r²SCAN", "program": "dft", "energy_above_hull_meV_per_atom": 0, "magnetic_order": "none"}, "notes_on_the_results": {"notes": ["It is zero, since the crystal has an inversion centre.", "The remaining notes are on the crystal's structure and ground state.", "The crystal's relaxation began in space group Ima2 with 20 atoms in the primitive cell, and ended within 0.03 Å of the higher symmetry of space group Imma."]}}